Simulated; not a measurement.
{"formula": "PbVWO6", "space_group": "C2", "property": "orbital make-up of the electronic states", "method": {"name": "r²SCAN+U (U = 1 eV on V and 3 eV on W), with Löwdin's projections of the states", "program": "our DFT code", "known_error": "In our tests on eleven compounds of Cr to Ni, VASP's U, which acts on other orbitals than our DFT code's, gave the d states 1 to 9 points more of the valence edge, in one made the lowest empty state another band's, and moved the d states' centre up by up to 0.4 eV and the anion's p down by up to 0.6 in the five where those were compared, while another choice of orbitals often changes a share by 10 to 60% of itself."}, "notes": ["Our DFT code projects the states on free atoms' orbitals, made orthogonal by Löwdin's method, and our own script averages over energy, so counts and shares are approximate.", "A shell's centre is the mean energy of the middle 80% of its filled states, over all its element's atoms, and its marks are the means around their 10% and 90% points. Its count includes its share of the bonds, so a formally empty shell has one too.", "What a shell has below the lowest energy that is counted, as in the 2s bands of N, O and F, is left out, so its count can be short.", "Energies are from the valence-band top, and states are counted down to −12 eV, or −17 for Pb 6s. A shell may have gaps between its marks, so its centre is a mean and needn't be a level. Weight in a distant band can pull a mark far out, and the centre too.", "The U lowers the filled states of the shell that it acts on and raises the empty ones, so these figures depend on its size.", "The shares of the highest filled and the lowest empty state are means over any states that are degenerate with them. Those within 0.3 eV can differ, since a flatter band nearby can outweigh that state.", "The rest of the states lies in shells that aren't named, such as most elements' outer s, or in no orbital, as between the atoms. Most metals' empty p shells aren't projected on, so their neighbours' counts and shares take in part of that weight.", "These states are calculated without spin–orbit coupling, which would split Pb 6p and W 5d.", "The remaining notes are on the crystal's structure and ground state.", "r²SCAN+U can choose the wrong magnetic order, or give one to a crystal that really has none.", "A U can give moments to a compound with one d electron that really has none, as it does the metal SrVO₃, and VO₂, whose ions really pair."], "caution": "The crystal's structure or ground state is in some doubt; see the notes after the results.", "structure": {"cell": {"a": 5.078, "b": 9.065, "c": 5.338, "beta": 91.36}, "sites": [["Pb", "2a", 0, 0, 0], ["V", "2b", 0, 0.3328, 0.5], ["W", "2b", 0, 0.658, 0.5], ["O", "4c", 0.1162, 0.4967, 0.2999], ["O", "4c", 0.1955, 0.1852, 0.2929], ["O", "4c", 0.1981, 0.7996, 0.3031]], "relaxed_in": "r²SCAN+U (U = 1 eV on V and 3 eV on W)", "starting_structure": "a calculated one from the Alexandria database"}, "values": {"filled_shells": {"Pb 6s": {"electrons_per_atom": 1.9, "centre_eV": -6.05, "lower_mark_eV": -8.1, "upper_mark_eV": -1.4}, "Pb 6p": {"electrons_per_atom": 0.7, "centre_eV": -4.45, "lower_mark_eV": -6.4, "upper_mark_eV": -2.3}, "V 3d": {"electrons_per_atom": 2.9, "centre_eV": -3.61, "lower_mark_eV": -6.2, "upper_mark_eV": -0.2}, "W 5d": {"electrons_per_atom": 2.9, "centre_eV": -5.62, "lower_mark_eV": -6.6, "upper_mark_eV": -3.2}, "O 2p": {"electrons_per_atom": 4.9, "centre_eV": -3.84, "lower_mark_eV": -6.2, "upper_mark_eV": -2.0}}, "shares_within_0.3_eV_of_the_valence_band_top_percent": {"V 3d": 66, "O 2p": 26, "W 5d": 4, "Pb 6s": 1, "Pb 6p": 1, "the rest": 2}, "shares_within_0.3_eV_of_the_conduction_band_bottom_percent": {"V 3d": 72, "O 2p": 15, "W 5d": 10, "Pb 6p": 2, "the rest": 2}, "shares_of_the_highest_filled_state_percent": {"V 3d": 58, "O 2p": 24, "W 5d": 11, "Pb 6s": 5, "the rest": 2}, "shares_of_the_lowest_empty_state_percent": {"V 3d": 72, "W 5d": 12, "O 2p": 11, "Pb 6p": 3, "the rest": 1}, "other_spins_edge_below_the_valence_band_top_eV": 0.28, "other_spins_edge_above_the_conduction_band_bottom_eV": 0.63, "top_and_bottom_have_opposite_spins": false}, "ground_state": {"method": "r²SCAN+U", "program": "our DFT code", "energy_above_hull_meV_per_atom": 43, "magnetic_order": "ferromagnetic", "kind_of_order_is_decided_in_this_method": false}, "notes_on_the_results": {"notes": ["The remaining notes are on the crystal's structure and ground state.", "The magnetic order is undecided, since the lowest states are too close to rank with confidence.", "The gap depends on the order: in r²SCAN+U and on the same k-points, another state, with opposed spins and no net moment, has a gap that is 0.18 eV wider.", "The electrons with a U may settle in several states, and this is the lowest that a search found in this cell."]}, "run_times": {"this_property": ["Our DFT code, r²SCAN+U single point with density of states (9 atoms, 180 k-points, 1,859-point k-mesh for the density of states, spin-polarised): 77 s on 16 vCPUs (Intel Xeon)."]}}